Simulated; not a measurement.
{"formula": "Zn2BeO3", "space_group": "Imm2", "property": "lattice thermal conductivity", "of": {"temperature_K": 600}, "method": {"name": "the phonons' Boltzmann equation with three-phonon, four-phonon and isotope scattering, and wave-like tunnelling between branches, on forces from r²SCAN", "program": "The DFT code, phono3py 4.13 and FourPhonon 1.3, with our own scripts for the force constants", "known_error": "In our test of r²SCAN near 300 K on 44 crystals that are bonded in three dimensions, it lay typically 13% above single crystals' measured values and 50% above polycrystals', and one in ten was off by a factor of 2."}, "notes": ["Zn and Be are ordered here on sites with like surroundings, over which a real sample may mix them at random. The conductivity is the ordered model's. Scattering by disorder is left out, so the disordered alloy's may be several times lower, above all where it mixes unlike masses.", "The conductivity is a mean over directions, for the perfect lattice as it is at 0 K, whether or not that survives to this temperature.", "The force constants were fitted to the forces in 244 randomly displaced supercells, with Born charges found by perturbation theory with r²SCAN.", "The strongest bonds set the cubic forces' share, which says little of a loosely held atom.", "The carriers' medians are weighted by the heat that each mode carries, and that of the free path needn't be the product of the other two. These medians follow whichever modes still carry the heat, so more scattering can raise them.", "Branches are counted from the lowest at each wavevector.", "The phonons' mesh has 2,210 wavevectors, and a listed mode's share of the heat is that of all its equivalent wavevectors together. The modes nearest Γ also stand for the longer waves that the mesh misses, so their shares, and those of the lowest frequencies, depend on the mesh.", "Tunnelling between branches is in the conductivity, and is left out of the shares of the heat and of the medians.", "The grains' walls are taken to scatter every phonon. The values by axis within one grain have the bulk crystal's tunnelling.", "An element's sites are numbered in the order in which the structure lists them.", "Wavevectors q are in the reciprocal axes of the conventional cell. After ≡ comes the shortest equivalent one.", "The remaining notes are on the crystal's structure and ground state.", "The gap of an oxide of Zn, Cd, In or tetravalent Sn in r²SCAN is often half the real one."], "values": {"conductivity_W_per_m_K": 9.8, "conductivity_by_axis_W_per_m_K": {"a": 11, "b": 9.5, "c": 8.8}, "isotopically_pure_conductivity_W_per_m_K": 10, "conductivity_in_100_nm_grains_W_per_m_K": 7.0, "conductivity_by_axis_within_one_100_nm_grain_W_per_m_K": {"a": 9.0, "b": 6.2, "c": 5.8}, "frequency_below_which_heat_is_carried_in_100_nm_grains_cm-1": {"50%": 106, "90%": 375}, "percent_of_heat_by_the_lowest_three_branches_in_100_nm_grains": 67, "lattice_thermal_diffusivity_mm2_per_s": 2.6, "isochoric_heat_capacity_MJ_per_m3_K": 3.8, "heat_carriers": {"median_free_path_nm": 28, "median_speed_km_per_s": 3.3, "median_lifetime_ps": 7.3, "percent_of_heat_capacity_that_carries_half_the_heat": 1.1}, "frequency_below_which_heat_is_carried_cm-1": {"50%": 87, "90%": 262}, "percent_of_heat_by_frequency_cm-1": {"0 to 50": 20, "50 to 100": 37, "100 to 150": 24, "150 to 200": 6, "200 to 250": 2, "250 to 300": 1, "300 to 350": 1, "350 to 400": 1, "400 to 450": 1, "450 to 500": 2, "over 500": 4}, "percent_of_heat_by_branch": {"1": 27, "2": 23, "3": 24, "4": 10, "5": 4, "6": 2, "7 to 18": 10}, "modes_that_carry_the_most_heat": [{"branch": 3, "at": "q = (0, 1/5, 0)", "equivalent_wavevectors": 2, "frequency_cm-1": 56, "speed_km_per_s": 7.4, "lifetime_ps": 37, "percent_of_heat": 3.0}, {"branch": 3, "at": "q = (1/17, 1/5, 1/13)", "equivalent_wavevectors": 8, "frequency_cm-1": 78, "speed_km_per_s": 6.8, "lifetime_ps": 14, "percent_of_heat": 2.6}, {"branch": 3, "at": "q = (0, 0, 1/13)", "equivalent_wavevectors": 2, "frequency_cm-1": 40, "speed_km_per_s": 6.7, "lifetime_ps": 44, "percent_of_heat": 2.1}, {"branch": 1, "at": "q = (0, 0, 1/13)", "equivalent_wavevectors": 2, "frequency_cm-1": 22, "speed_km_per_s": 3.8, "lifetime_ps": 120, "percent_of_heat": 1.8}, {"branch": 3, "at": "q = (1/17, 1/5, 0)", "equivalent_wavevectors": 4, "frequency_cm-1": 62, "speed_km_per_s": 6.4, "lifetime_ps": 18, "percent_of_heat": 1.7}, {"branch": 3, "at": "q = (0, 1/5, 1/13)", "equivalent_wavevectors": 4, "frequency_cm-1": 75, "speed_km_per_s": 7.7, "lifetime_ps": 13, "percent_of_heat": 1.7}, {"branch": 1, "at": "q = (1/17, 1/5, 0)", "equivalent_wavevectors": 4, "frequency_cm-1": 33, "speed_km_per_s": 3.6, "lifetime_ps": 47, "percent_of_heat": 1.4}, {"branch": 1, "at": "q = (0, 1/5, 1/13)", "equivalent_wavevectors": 4, "frequency_cm-1": 28, "speed_km_per_s": 3.0, "lifetime_ps": 63, "percent_of_heat": 1.2}], "heat_capacity_weighted_anharmonic_linewidth_percent_of_frequency": 2.7, "cubic_forces_at_classical_thermal_displacements_percent_of_harmonic": 25, "four_phonon_percent_of_heat_carrying_phonons_scattering": 12, "tunnelling_percent_of_conductivity": 4}, "structure": {"cell": {"a": 2.985, "b": 9.104, "c": 4.371}, "sites": [["Zn", "4d", 0, 0.3382, 0], ["Be", "2a", 0, 0, 0.0028], ["O", "2b", 0, 0.5, 0.298], ["O", "4d", 0, 0.1483, 0.2114]], "relaxed_in": "r²SCAN", "starting_structure": "a calculated one from the Alexandria database"}, "ground_state": {"method": "r²SCAN", "program": "dft", "energy_above_hull_meV_per_atom": 64, "magnetic_order": "none"}, "notes_on_the_results": {"notes": ["The conductivity would be 15% higher without four-phonon scattering, and 2% lower in the relaxation-time approximation.", "Our own correction for the longest sound waves, which phono3py's mesh samples poorly, gives 10% of the conductivity.", "Tunnelling isn't calculated again for the mean values without four-phonon scattering, with one isotope of each element and in grains, but is held at 0.39 W/(m K).", "By the fitted force constants, the lowest optical mode at Γ is 120 cm⁻¹, moving the atoms mostly along a, with 91% of its kinetic energy on Zn; and the lowest mode of the waves that double the cell, at the zone-boundary point q = (0, 0, 1) ≡ (0, 1, 0), is 79 cm⁻¹, moving the atoms mostly along a, with 72% of its kinetic energy on Zn and 23% on O (14% on O2).", "A separate calculation of its harmonic spectrum, by frozen waves, found no imaginary mode at its own wavevectors."]}, "run_times": {"this_property": ["Drawing of randomly displaced supercells: 2 s on 4 vCPUs (AMD EPYC).", "r²SCAN single point, 248 runs: from 5 s (18 atoms, 18 k-points) to 22 s (30 atoms, 32 k-points) on 4 vCPUs (AMD EPYC), summing to 36 min.", "r²SCAN DFPT permittivity and Born charges with their ground state (6 atoms, 243 k-points, further k-points of its own for the field's response): 22 s on 4 vCPUs (AMD EPYC).", "phono3py and FourPhonon, phonon Boltzmann transport with three-phonon scattering and randomly sampled four-phonon processes, after a fit of force constants to given forces (6 atoms, 2,210 three-phonon q-points): 8.2 min on 16 vCPUs (AMD EPYC).", "Together these used 4.6 vCPU-hours."]}}